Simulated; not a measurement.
{"formula": "ZrPdPt4", "space_group": "Cmcm", "property": "optical response and colour of a metal", "method": {"name": "r²SCAN", "program": "dft", "known_error": "In our tests on 21 metals, its reflectance near 633 nm missed the measured one by 4 percentage points in the median, but by 19 to 28 in copper, TiN and AuAl₂, and in an earlier test by 38 in VN."}, "notes": ["The spectrum is that of independent particles, without local fields or spin–orbit coupling. The free electrons' damping isn't calculated, but taken as 0.1 eV. The transitions between bands are smeared by 0.1 eV, and their lifetimes, which would smooth peaks and dips, are left out.", "A reflectance is a flat surface's at normal incidence, and the colour is that of its mirror reflection in daylight. They and ε are means over polarisations. The film is free-standing and has that mean ε, and the sunlight is AM1.5G. The sphere is far smaller than the wavelength, and a value for a range is a mean over photon energy.", "The lowest plasmon is taken as the first energy at which ε₁ rises through zero with an ε₂ under 2, or under 5 if that zero is sharp."], "values": {"unscreened_plasma_energy_of_free_electrons_eV": 3.97, "least_unscreened_plasma_energy_over_polarisations_eV": 3.5, "polarisation_of_plasmon_and_onset": "along a", "lowest_plasmon_eV": null, "interband_onset_eV": null, "reflectance_percent": {"450 nm": 57, "550 nm": 56, "633 nm": 56, "650 nm": 57}, "permittivity_at_633_nm": {"ε1": 0.84, "ε2": 25}, "interband_ε2": {"0.5 eV": 92, "0.75 eV": 60, "1 eV": 46, "1.25 eV": 38, "1.5 eV": 33, "2 eV": 25, "3 eV": 21, "5 eV": 8.7}, "colour_CIELAB": {"L*": 80, "a*": 1, "b*": 0, "C*": 1}, "sunlight_absorbed_by_an_opaque_piece_percent": 38, "daylight_through_a_10_nm_film_percent": 18, "width_of_hyperbolic_range_eV": 0.0, "absorption_of_a_small_sphere_in_water_um2_per_um3": {"400 to 700 nm": 11, "700 to 1350 nm": 3.9}, "mean_interband_ε2_from_800_to_2500_nm": 51}, "structure": {"cell": {"a": 3.949, "b": 11.972, "c": 8.076}, "sites": [["Zr", "4c", 0, 0.1656, 0.25], ["Pd", "4c", 0, 0.8292, 0.25], ["Pt", "4a", 0, 0, 0], ["Pt", "4c", 0, 0.4974, 0.25], ["Pt", "8f", 0, 0.3348, 0.5003]], "relaxed_in": "r²SCAN", "starting_structure": "a calculated one from the Alexandria database"}, "ground_state": {"method": "r²SCAN", "program": "dft", "energy_above_hull_meV_per_atom": 11, "magnetic_order": "none"}, "notes_on_the_results": {"notes": ["The free electrons' plasma energy is 3.97 eV (4.3 along a, 3.5 along b and 4.1 along c). The plasmon is given for light polarised along a, where the crystal conducts best. That polarisation's ε₁ first rises through zero at 1.89 eV, but with an ε₂ of 23 that is too damped to count as a plasmon. That polarisation has no plasmon up to 24 eV.", "For light polarised along a, the ε₂ of the transitions between bands is already over 1 at 0.3 eV, the lowest energy that is looked at, so no onset is given.", "At 633 nm, by axis, ε is 1.8 + 24i along a, 1.9 + 31i along b and −1.3 + 19i along c. Depending on the polarisation, it reflects 55% along a, 60% along b and 54% along c, a contrast of 6 points.", "The absorption of a small sphere of it in water has no strong, clear peak between 0.5 and 5 eV, but rises to 60 μm² per μm³ by 5 eV. The sphere's plasmon needs ε₁ near −3.5 and a small ε₂.", "From 0.81 eV to 2.00 eV, ε₁ is negative for one polarisation and positive for another, and that is the widest of several such stretches. But to count as hyperbolic it has to be larger in size than ε₂ in both, and no such range is 0.05 eV wide. Within that stretch it comes nearest at 1.26 eV, where ε is −4.5 + 43i along a, 8.6 + 38i along b and −11 + 36i along c."]}, "run_times": {"this_property": ["r²SCAN single point with independent-particle optics (12 atoms, 324 k-points, 223 bands, k·p interpolation between the k-points): 5.7 min on 4 vCPUs (Intel Xeon)."]}}